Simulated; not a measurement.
{"formula": "RbCa2ReN4", "space_group": "Pmn2_1", "property": "band gap", "method": {"name": "HSE06, without phonons or spin–orbit coupling, but for the values that name the coupling", "program": "dft", "known_error": "In our tests on 150 semiconductors to which it gave 1 to 4 eV, HSE06 missed the measured gap by 0.3 eV on average, and was up to about 1 eV too narrow in ionic ones."}, "notes": ["HSE06's band edges were sought on its k-mesh, at points where the ground state's bands lie at or near their edges, and where its own levels pointed to a narrower gap. So a place that symmetry doesn't fix is usually taken from those bands, and is only rough.", "The change that spin–orbit coupling makes to the gap is from HSE06 made self-consistent with it.", "Coordinates of k are in the reciprocal axes of the conventional cell."], "structure": {"cell": {"a": 8.399, "b": 5.857, "c": 5.873}, "sites": [["Rb", "2a", 0, 0.2059, 0], ["Ca", "4b", 0.247, 0.3044, 0.4943], ["Re", "2a", 0, 0.7949, 0.4787], ["N", "2a", 0, 0.1038, 0.5067], ["N", "2a", 0, 0.7289, 0.1764], ["N", "4b", 0.1784, 0.6761, 0.609]], "relaxed_in": "r²SCAN", "starting_structure": "a calculated one from the Alexandria database"}, "values": {"band_gap_eV": 3.95, "gap_type": "indirect", "valence_top_at": "zone-boundary point k = (0, 0.5, 0)", "conduction_bottom_at": "near k = (0.04, 0.49, 0.4)", "least_direct_gap_eV": 4.01, "least_direct_gap_at": "Γ", "band_gap_with_spin_orbit_eV": 3.94, "least_direct_gap_with_spin_orbit_eV": 4.0}, "ground_state": {"method": "r²SCAN", "program": "dft", "energy_above_hull_meV_per_atom": 0, "band_gap_eV": 3.21, "band_gap_with_spin_orbit_eV": 3.2, "magnetic_order": "none"}, "run_times": {"this_property": ["HSE06 single point with band energies, 2 runs (16 atoms): 17 s (18 k-points, bands at 2 k-points) and 27 s (24 k-points, bands at 8 k-points) on 16 vCPUs (AMD EPYC).", "HSE06+SOC single point with band energies (16 atoms, 18 k-points, bands at 2 k-points): 1.7 min on 16 vCPUs (AMD EPYC).", "Together these used 39 vCPU-minutes."]}}